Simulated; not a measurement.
{"formula": "Er2CdS4", "space_group": "Fd-3m", "property": "relaxed structure and ground state", "method": {"name": "RPBE", "program": "our DFT code", "in_general": "The crystal is relaxed with density functional theory in our DFT code, a plane-wave PAW code, using RPBE, a GGA functional, with spin. DFT starts from a learned potential's guess (PET-MAD or PET-OMat) where that lies near the starting structure, and from the starting structure too where the guess goes far. A few collinear magnetic orders are tried wherever a moment survives, and the relaxation keeps the starting symmetry unless such an order lowers it. All this is at 0 K, for perfectly ordered crystals, without zero-point energy, spin–orbit coupling, a Hubbard U or long-range dispersion forces.", "caveats": ["Holding 4f in the core can leave false steps in formation energy against La and Lu, which keep it in the valence. We haven't measured them in RPBE. A frozen 4f shell overstates the lanthanides' contraction. In our r²SCAN tests against measured cells, insulators' volumes were typically 2% too large with Pr or Nd and 1 to 2% too small with Dy to Tm, against 0.5% too large with Y, La or Lu.", "Our PAW files hold the 4f electrons of Er in the core, as those of a trivalent ion, so its 4f moments and levels are left out unless a method treats that shell by name."]}, "notes": ["Er is calculated as trivalent, with its 4f electrons held in the core, so their moment and levels are left out. Its PAW file is pslibrary's, regenerated by Quantum ESPRESSO 7.5's atomic code with an added f projector that was set by agreement with VASP.", "Holding 4f in the core can leave false steps in formation energy against La and Lu, which keep it in the valence. We haven't measured them in RPBE. A frozen 4f shell overstates the lanthanides' contraction. In our r²SCAN tests against measured cells, insulators' volumes were typically 2% too large with Pr or Nd and 1 to 2% too small with Dy to Tm, against 0.5% too large with Y, La or Lu."], "structure": {"origin_choice": 2, "cell": {"a": 11.346}, "sites": [["Er", "16c", 0, 0, 0], ["Cd", "8b", 0.375, 0.375, 0.375], ["S", "32e", 0.2417, 0.2417, 0.2417]], "relaxed_in": "RPBE", "starting_structure": "a measured one from the Crystallography Open Database", "before_relaxation": {"space_group": "Fd-3m", "origin_choice": 2, "cell": {"a": 11.1}, "sites": [["Er", "16c", 0, 0, 0], ["Cd", "8b", 0.375, 0.375, 0.375], ["S", "32e", 0.2409, 0.2409, 0.2409]]}}, "values": {"volume_Å3_per_atom": 26.08, "density_g_per_cm3": 5.23, "formation_energy_eV_per_atom": -1.645, "band_gap_eV": 1.26, "least_direct_gap_eV": 1.26, "magnetic_order_without_4f_moments": "none"}, "measured": ["Measured at an unlisted temperature: a = 11.100 Å (Tomas et al., Materials Research Bulletin 13, 857, 1978; COD 1525393). The relaxed volume is 6.8% larger. In the measured cell, the relaxed fractional coordinates put every atom within 0.02 Å of its measured place."], "notes_on_the_results": {"notes": ["Relaxed Er₂CdS₄: space group Fd-3m, 14 atoms in the primitive cell, 26.08 Å³ per atom, 5.23 g/cm³", "Neighbours: Er has 6 S at 2.75 Å [ErS₆ octahedron, angles 86 to 94°]. Cd has 4 S at 2.62 Å [CdS₄ tetrahedron]. S has 1 Cd at 2.62 Å and 3 Er at 2.75 Å.", "Formation energy: −1.645 eV per atom, from hcp Er (space group P6_3/mmc), hcp Cd (space group P6_3/mmc) and orthorhombic S₈ (space group Fddd).", "Magnetism: no moments survive from a start with parallel spins. Er's 4f moment is left out, since its 4f electrons are held in the core.", "Band gap (RPBE): 1.26 eV, direct, at Γ."]}, "run_times": {"this_calculation": ["Our DFT code, RPBE single point, 2 runs (14 atoms): 18 s (5×5×5 k-mesh) and 27 s (3×3×3 k-mesh, spin-polarised) on 4 vCPUs (Intel Xeon).", "Our DFT code, RPBE relaxation (14 atoms, 3×3×3 k-mesh, 6 steps): 52 s on 4 vCPUs (Intel Xeon).", "Our DFT code, RPBE single point with band energies, 2 runs (14 atoms, 3×3×3 k-mesh): 8 s (bands at 2 k-points) and 24 s (bands at 22 k-points) on 4 vCPUs (Intel Xeon).", "Together these used 8.6 vCPU-minutes."]}}